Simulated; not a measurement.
{"formula": "Mg2NiRh5B2", "space_group": "P4/mbm", "property": "relaxed structure and formation energy", "method": {"name": "r²SCAN", "program": "dft", "known_error": "On magnetic metals in our tests, it missed measured formation enthalpies by 0.08 eV per atom and volumes by 2% on average. Its competing phases and elements may have used one too. Put on one zero, their energies agreed within 0.13 meV per atom in nine of ten, but about one magnetic run in fifty ended in another state."}, "notes": ["A learned potential took the relaxation's first steps, and DFT finished it. No distortion of lower symmetry was looked for, except any that an order of spins or orbitals brings, so the crystal may be unstable against one.", "The hull is built from a list of measured and predicted phases of these elements, in the same method. Most of those were relaxed by a learned potential and then loosely by DFT, which in a few left the potential's cell as it was.", "In our tests the cohesive energies of 22 transition metals missed by 0.4 eV per atom on average, and a compound carries its elements' errors in proportion.", "The states at the Fermi level are averaged over about 0.1 eV.", "A label such as Rh1 counts that element's sites, in the structure's order.", "Our list of phases has no other structure of this formula, so none was compared.", "r²SCAN can give a metal moments that are too large, or that the real one lacks, and can choose the wrong order."], "structure": {"cell": {"a": 9.284, "c": 2.889}, "sites": [["Mg", "4g", 0.1763, 0.6763, 0], ["Ni", "2a", 0, 0, 0], ["Rh", "2c", 0, 0.5, 0.5], ["Rh", "8j", 0.0708, 0.2142, 0.5], ["B", "4g", 0.3728, 0.8728, 0]], "relaxed_in": "r²SCAN", "before_relaxation": {"source": "a calculated one from the Materials Cloud three-dimensional crystals database, as copied in the data set Massive Atomic Diversity", "space_group": "P4/mbm", "cell": {"a": 9.261, "c": 2.863}, "sites": [["Mg", "4g", 0.1764, 0.6764, 0], ["Ni", "2a", 0, 0, 0], ["Rh", "2c", 0, 0.5, 0.5], ["Rh", "8j", 0.0703, 0.2145, 0.5], ["B", "4g", 0.3729, 0.8729, 0]]}}, "values": {"formation_energy_eV_per_atom": -0.495, "energy_above_hull_meV_per_atom": 0, "cohesive_energy_eV_per_atom": 5.26, "band_gap_eV": 0.0, "states_at_fermi_level_per_eV_per_atom": 0.37, "unenhanced_sommerfeld_coefficient_mJ_per_K2_per_mol_of_atoms": 0.88, "density_g_per_cm3": 8.58, "volume_Å3_per_atom": 12.45, "magnetic_order": "ferromagnetic", "kind_of_order_is_decided_in_this_method": true, "net_moment_μB_per_formula_unit": 1.49, "dimensions_of_bonding": 3, "is_polar": false, "nearest_neighbours_Å": {"Rh–B": 2.13, "Ni–Rh": 2.54, "Mg–B": 2.58}, "neighbours": {"Mg": "3 B (1 at 2.58 and 2 at 2.85 Å), 10 Rh (2 at 2.73, 4 at 2.78 and 4 at 2.89 Å) and 2 Mg at 2.89 Å", "Ni": "8 Rh at 2.54 Å and 2 Ni at 2.89 Å", "Rh1": "4 B at 2.21 Å, 4 Mg at 2.73 Å and 6 Rh (4 at 2.73 and 2 at 2.89 Å)", "Rh2": "2 B at 2.13 Å (85° apart), 2 Ni at 2.54 Å, 6 Rh at 2.73 to 2.96 Å and 4 Mg (2 at 2.78 and 2 at 2.89 Å)", "B": "6 Rh (4 at 2.13 and 2 at 2.21 Å) and 3 Mg (1 at 2.58 and 2 at 2.85 Å)"}, "shortest_distances_of_other_pairs_Å": {"Mg–Ni": 3.42}, "lowest_mixture_of_other_formulas": [{"formula": "Mg3Rh5B2", "space_group": "P4/mbm", "share_of_atoms": 0.533, "formation_energy_eV_per_atom": -0.598, "structure_is_from": "the Materials Project"}, {"formula": "Mg2Rh5B3", "space_group": "P4/mbm", "share_of_atoms": 0.2, "formation_energy_eV_per_atom": -0.557, "structure_is_by_analogy": true}, {"formula": "Ni3B", "space_group": "Pnma", "share_of_atoms": 0.133, "formation_energy_eV_per_atom": -0.241, "structure_is_from": "the Materials Project"}, {"formula": "Rh", "share_of_atoms": 0.133}], "energy_above_that_mixture_meV_per_atom": -32}, "notes_on_the_results": {"notes": ["The formation energy is relative to hcp Mg, ferromagnetic fcc Ni, fcc Rh and α-rhombohedral B.", "The relaxed crystal is itself among the listed phases, one from Alexandria."]}, "run_times": {"relaxation_and_ground_state": ["r²SCAN single point, 2 runs (20 atoms): 19 s (162 k-points, light settings) and 25 s (40 k-points, spin-polarised) on 4 vCPUs (AMD EPYC).", "r²SCAN single point, 13 runs (spin-polarised): from 9 s (20 atoms, 180 k-points, light settings) to 5.7 min (40 atoms, 162 k-points, light settings) on 16 vCPUs (AMD EPYC), summing to 12 min.", "r²SCAN relaxation, 3 runs (spin-polarised): from 21 s (20 atoms, 144 k-points, 5 steps) to 2.9 min (40 atoms, 176 k-points, 4 steps) on 16 vCPUs (AMD EPYC), summing to 3.8 min.", "r²SCAN single point with band energies (20 atoms, 352 k-points, bands at 120 k-points, spin-polarised): 27 s on 16 vCPUs (AMD EPYC).", "Together these used 4.4 vCPU-hours."]}}